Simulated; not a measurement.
{"formula": "LiAgPd2F8", "space_group": "Cmmm", "property": "orbital make-up of the electronic states", "method": {"name": "r²SCAN, with Löwdin's projections of the states", "program": "our DFT code", "known_error": "In our tests on 61 crystals, our DFT code and VASP agreed within 0.05 eV on a centre and 1 point on a share nine times in ten, but another choice of orbitals often changes a share by 10 to 60% of itself, and typically moves a centre by 0.1 eV, or by 0.3 for an early metal's d and 0.7 for a metal's p."}, "notes": ["Our DFT code projects the states on free atoms' orbitals, made orthogonal by Löwdin's method, and our own script averages over energy, so counts and shares are approximate.", "A shell's centre is the mean energy of the middle 80% of its filled states, over all its element's atoms, and its marks are the means around their 10% and 90% points. Its count includes its share of the bonds, so a formally empty shell has one too.", "What a shell has below the lowest energy that is counted, as in the 2s bands of N, O and F, is left out, so its count can be short.", "Energies are from the valence-band top, and states are counted down to −12 eV. A shell may have gaps between its marks, so its centre is a mean and needn't be a level. Weight in a distant band can pull a mark far out, and the centre too.", "The shares of the highest filled and the lowest empty state are means over any states that are degenerate with them. Those within 0.3 eV can differ, since a flatter band nearby can outweigh that state.", "The rest of the states lies in shells that aren't named, such as most elements' outer s, or in no orbital, as between the atoms. Most metals' empty p shells aren't projected on, so their neighbours' counts and shares take in part of that weight.", "The remaining notes are on the crystal's structure and ground state.", "r²SCAN can choose the wrong magnetic order, or give one to a crystal that really has none."], "caution": "The crystal's structure or ground state is in some doubt; see the notes after the results.", "values": {"filled_shells": {"Ag 4d": {"electrons_per_atom": 9.7, "centre_eV": -1.31, "lower_mark_eV": -3.7, "upper_mark_eV": -0.2}, "Pd 4d": {"electrons_per_atom": 8.0, "centre_eV": -3.31, "lower_mark_eV": -6.6, "upper_mark_eV": -1.2}, "F 2p": {"electrons_per_atom": 5.6, "centre_eV": -4.58, "lower_mark_eV": -6.4, "upper_mark_eV": -2.3}}, "shares_within_0.3_eV_of_the_valence_band_top_percent": {"Ag 4d": 62, "F 2p": 27, "Pd 4d": 10, "the rest": 2}, "shares_within_0.3_eV_of_the_conduction_band_bottom_percent": {"Pd 4d": 53, "F 2p": 35, "Ag 4d": 6, "the rest": 7}, "shares_of_the_highest_filled_state_percent": {"Ag 4d": 57, "F 2p": 31, "Pd 4d": 10, "the rest": 1}, "shares_of_the_lowest_empty_state_percent": {"Pd 4d": 55, "F 2p": 30, "Ag 4d": 5, "the rest": 10}}, "structure": {"cell": {"a": 6.685, "b": 7.022, "c": 6.72}, "sites": [["Li", "2a", 0, 0, 0], ["Ag", "2d", 0, 0, 0.5], ["Pd", "4l", 0, 0.5, 0.241], ["F", "4i", 0, 0.3114, 0], ["F", "4j", 0, 0.3264, 0.5], ["F", "8o", 0.2094, 0, 0.2306]], "relaxed_in": "r²SCAN", "starting_structure": "a calculated one from the Alexandria database"}, "ground_state": {"method": "r²SCAN", "program": "our DFT code", "energy_above_hull_meV_per_atom": 46, "magnetic_order": "antiferromagnetic"}, "notes_on_the_results": {"notes": ["The remaining notes are on the crystal's structure and ground state.", "Without a U, the gap in r²SCAN of a compound with moments on an open d shell can be several times too narrow."]}, "run_times": {"this_property": ["Our DFT code, r²SCAN single point with density of states (12 atoms, 180 k-points, 1,296-point k-mesh for the density of states, spin-polarised): 51 s on 16 vCPUs (Intel Xeon)."]}}